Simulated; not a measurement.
{"formula": "TlRh(SO4)2", "space_group": "C2/m", "property": "band gap under pressure", "method": {"name": "r²SCAN, from cells of slightly less and more volume with the shape and atoms relaxed, at 0 K", "program": "dft", "known_error": "In our tests of r²SCAN on nine mostly stiff crystals without moments, the gap's dE/d ln V was on average 1.0 eV from the measured one and its dE/dP 7 meV per GPa, though a soft crystal's error per GPa can be many times that."}, "notes": ["The slopes leave out spin–orbit coupling, which can change them.", "The remaining notes are on the crystal's structure and ground state.", "In our tests on compounds of Rh, Ir, Pd, Pt or Au with oxygen or a halogen, the gap in r²SCAN was typically 30 to 50% narrower than HSE06's, which may itself be too wide."], "caution": "Some of these results are doubtful; see the notes after them.", "structure": {"cell": {"a": 7.998, "b": 5.195, "c": 8.225, "beta": 97.64}, "sites": [["Tl", "2a", 0, 0, 0], ["Rh", "2c", 0, 0, 0.5], ["S", "4i", 0.3823, 0, 0.6875], ["O", "4i", 0.2548, 0, 0.5397], ["O", "4i", 0.3184, 0, 0.8441], ["O", "8j", 0.0071, 0.2667, 0.3196]], "relaxed_in": "r²SCAN", "starting_structure": "a calculated one from the Alexandria database"}, "values": {"gap_slope_with_pressure_meV_per_GPa": -0.1, "gap_slope_with_log_volume_eV": 0.0, "least_direct_gap_slope_with_log_volume_eV": -0.15, "hydrostatic_bulk_modulus_GPa": 36.0}, "ground_state": {"method": "r²SCAN", "program": "dft", "energy_above_hull_meV_per_atom": 0, "band_gap_eV": 1.75, "band_gap_with_spin_orbit_eV": 1.74, "magnetic_order": "none"}, "notes_on_the_results": {"notes": ["With 2% less and more volume (steps of 0.02 in ln V), and the shape and atoms relaxed, the pressure changes by +0.75 and −0.69 GPa, which is a bulk modulus of 36.0 GPa. Each 1% of volume changes a by 0.39%, b by 0.02% and c by 0.50%, and the angles too.", "The r²SCAN gap changes by −2 meV when squeezed and by −2 meV when stretched, so dE/d ln V is 0.00 eV and dE/dP is −0.1 meV per GPa. The two sides differ, so that slope is rough.", "The least direct gap changes by +2 meV when squeezed and by −5 meV when stretched, so its dE/d ln V is −0.15 eV and its dE/dP is 4.3 meV per GPa. The two sides differ, so that slope is rough.", "Its elastic constants didn't settle whether the structure is mechanically stable, and these results are for it with its symmetry kept.", "A slope of under 1 eV in the volume is within the method's error, so even its sign is unsure."]}, "run_times": {"this_property": ["r²SCAN relaxation in a fixed cell, 7 runs (12 atoms, 256 k-points): from 9 s (1 step) to 33 s (6 steps) on 16 vCPUs (Intel Xeon), summing to 2.5 min.", "r²SCAN single point with band energies, 3 runs (12 atoms, 64 k-points, bands at 55 k-points): 13 to 20 s each on 4 vCPUs (Intel Xeon), summing to 51 s.", "Together these used 44 vCPU-minutes."]}}